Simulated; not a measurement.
{"material": "amorphous Hf₆₃La₃₂Ta₅ oxide", "family": "amorphous high-κ oxides", "design": {"base": "Hf", "second": "Ta", "second_percent": 5, "third": "La", "third_percent": 32, "fourth": null, "fourth_percent": 0, "nitrogen": 0}, "nominal_atomic_percent": {"Hf": 21.99, "La": 11.17, "O": 65.1, "Ta": 1.75}, "method": "The learned potential PET-MAD-S 1.6 cooled 6 melts of about 100 atoms (starting temperature 4300 to 4500 K) at 95 to 99 K/ps, with its pressure corrected to DFT's, to 45% of their starting temperature, and then to 300 K in a few ps. r²SCAN+rVV10 then relaxed each glass's atoms and volume at 0 K. Springs kept the hot anions from pairing. So fast a quench leaves more disorder than a real glass has, and the composition may really crystallise or unmix. VASP then calculated the cells in r²SCAN+rVV10 at one k-point, without spin. A cell counts as relaxed if no force is over 0.15 eV/Å. A learned potential proposes how the ions follow a strain or a field, and directions in which it slides are pinned. That can leave one cell's modulus a fifth too high. The moduli are Voigt's averages, an upper bound. Neighbours are counted within 1.32 times the cation's usual distance to its three nearest anions, and their means are over the cations. The mean bond length averages each kind of bond's median. The formation energy is from the elements' crystals and molecules, whose runs had their own cutoff and k-meshes, with no correction. The electrons' responses are plain r²SCAN's. The spectrum is of independent electrons on a finer mesh, with the empty bands raised by HSE06's shift. Tauc's line is fitted where α is 30,000 to 200,000 per cm, and no gap is given where it ends well below the cells' lowest transitions. The index is at 633 nm, from ε∞ in a finite field, with that spectrum's dispersion.", "check_against_measurements": {"summary": "Against measurements on dense films and bulk glasses of oxides and oxynitrides, this method's mean error, and its root-mean-square error in a change, were: density 1% low and 5% (45 cases); Young's modulus 18% low and 21% (29 cases); index 1% high and 3% (34 cases); dielectric constant κ 3% low and 37% (76 cases); Tauc gap 13% low and 23% (31 cases, and 1 with no value). Over amorphous materials of all sorts, they were 1% high and 2% for 50 bond lengths, and 1% high and 13% for 53 coordination numbers. No formation energy or thermal conductivity was compared.", "properties": {"density": {"bar": "met", "least_change_taken_as_resolved": "12%"}, "Young's modulus": {"bar": "missed, with an error in a change of 21% (23% among films), against a bar of 11% and 64% for predicting no change", "least_change_taken_as_resolved": "26%"}, "refractive index": {"bar": "missed, with an error in a change of 4.1% among films, against a bar of 3.5% and 19% for predicting no change", "least_change_taken_as_resolved": "7%"}, "dielectric constant κ": {"bar": "missed, with an error in a change of 37% (45% among films), against a bar of 15% and 90% for predicting no change", "least_change_taken_as_resolved": "57%"}, "Tauc gap": {"bar": "missed, with an error in a change of 23%, against a bar of 9% and 39% for predicting no change", "least_change_taken_as_resolved": "26%"}, "mean bond length": {"bar": "missed, with an error in a change of 2.7% among films, against a bar of 2% and 22% for predicting no change", "least_change_taken_as_resolved": "4%"}, "mean coordination number": {"bar": "missed, with an error in a change of 13% (15% among films), against a bar of 10% and 69% for predicting no change", "least_change_taken_as_resolved": "17%"}}}, "known_limit": "In the comparison with measurements, five of nine films with much La or Zr had a calculated κ of 1.6 to 1.8 times the measured one, though two of LaLuO₃ had a third too little. So a rise in κ that comes from adding either may not be real.", "density_g_per_cm3": {"mean": 8.176, "standard_error": 0.053, "cells": 6}, "youngs_modulus_gpa": {"mean": 111.529, "standard_error": 4.709, "cells": 6}, "refractive_index": {"mean": 2.065, "standard_error": 0.009, "cells": 4}, "static_dielectric_constant": {"mean": 20.304, "standard_error": 0.593, "cells": 4}, "tauc_gap_ev": {"mean": 5.345, "standard_error": 0.039, "cells": 4}, "mean_coordination": {"mean": 6.452, "standard_error": 0.036, "cells": 6}, "mean_bond_length_angstrom": {"mean": 2.231, "standard_error": 0.007, "cells": 6}, "formation_energy_ev_per_atom": {"mean": -3.724, "standard_error": 0.01, "cells": 6}, "reuss_lower_bound_on_youngs_modulus_gpa": 100.649, "neighbours": {"Hf": {"O": {"number": 6.053, "median_distance_angstrom": 2.087}}, "La": {"O": {"number": 7.358, "median_distance_angstrom": 2.5}}, "O": {"Hf": {"number": 2.038, "median_distance_angstrom": 2.087}, "La": {"number": 1.258, "median_distance_angstrom": 2.5}, "Ta": {"number": 0.161, "median_distance_angstrom": 1.959}}, "Ta": {"O": {"number": 5.727, "median_distance_angstrom": 1.959}}}, "spectrum": {"note": "Near and below the gap it includes the defect states that so fast a quench leaves.", "photon_energy_ev": [4.3, 4.8, 5.3, 5.8, 6.3, 6.8, 7.3, 7.8, 8.3], "epsilon_2": [0.0, 0.0, 0.035, 0.305, 1.171, 2.714, 4.163, 4.851, 5.1]}, "notes_on_the_results": {"remarks": ["HSE06's highest filled and lowest empty levels at Γ, which may be a defect's, lie 5.00, 5.23, 5.26, 5.17 eV apart in the cells. It puts the six levels on each side of the gap 1.11 eV further apart, on average, than r²SCAN does.", "Tauc's line is fitted to the cells' mean r²SCAN spectrum of independent electrons, raised by that much, where α is 30,000 to 200,000 cm⁻¹. α first reaches 10,000 cm⁻¹ at 5.50 eV and 100,000 cm⁻¹ at 6.15 eV.", "The cells' own indices are 2.089, 2.058, 2.064, 2.048, and those cells' mean density is 8.166 g/cm³."]}, "run_times": ["melt and quench on the learned potential PET-MAD-S 1.6 (with VASP's single points, to correct its pressure), 6 runs (97 to 103 atoms): 9,185 to 15,429 s each on 4 vCPUs (AMD EPYC).", "r²SCAN+rVV10 relaxation in VASP, 6 runs (97 to 103 atoms): 393 to 2,112 s each on 16 vCPUs (AMD EPYC, Intel Xeon).", "r²SCAN response to a field in VASP, 4 runs (97 to 103 atoms): 3,181 to 3,769 s each on 16 vCPUs (AMD EPYC).", "r²SCAN+rVV10 force constants in VASP, 4 runs (97 to 103 atoms): 990 to 1,818 s each on 16 vCPUs (AMD EPYC, Intel Xeon).", "r²SCAN+rVV10 elastic constants in VASP, 6 runs (97 to 103 atoms): 1,315 to 5,010 s each on 16 vCPUs (AMD EPYC, Intel Xeon).", "HSE06 levels in VASP, 4 runs (97 to 103 atoms): 567 to 866 s each on 16 vCPUs (AMD EPYC).", "r²SCAN optical spectrum in VASP, 4 runs (97 to 103 atoms): 940 to 1,742 s each on 16 vCPUs (AMD EPYC, Intel Xeon)."]}